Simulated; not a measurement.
{"formula": "MgV8(PO4)12", "space_group": "P1", "property": "electric field gradients and quadrupole couplings", "method": {"name": "r²SCAN+U (U = 1 eV on V)", "program": "dft", "known_error": "In our tests on 74 crystals, none a known magnet or with a U, 83 quadrupole couplings lay typically 10% from the measured ones, but small ones can be far off, and in four salts with nearly degenerate d orbitals Fe's Mössbauer splittings were mostly 1.6 to 3 times too large."}, "notes": ["The gradients are for atoms at rest. Vzz is the tensor's principal value of largest size. A coupling is the size of eQVzz/h, for the isotope's tabulated quadrupole moment Q (Stone, IAEA, INDC(NDS)-0833, 2021). A site's number counts its element's sites in the structure's order.", "The gradients are those of the magnetic state, whose order, uneven filling of the orbitals or slight distortion can give a site a gradient or an asymmetry that the structure's symmetry forbids. Where it makes a site's atoms differ, the largest is given. An NQR line leaves out the hyperfine field of that order, which would split it.", "The remaining notes are on the crystal's structure and ground state.", "r²SCAN+U can choose the wrong magnetic order, or give one to a crystal that really has none.", "A U can give moments to a compound with one d electron that really has none, as it does the metal SrVO₃, and VO₂, whose ions really pair."], "caution": "Some of these results are doubtful; see the notes after them.", "values": {"sites": {"Mg": {"Vzz_1e21_V_per_m2": -1.79, "asymmetry": 0.56, "isotope": "25Mg", "quadrupole_coupling_size_MHz": 8.59, "highest_NQR_line_MHz": 2.45}, "V1": {"Vzz_1e21_V_per_m2": 5.13, "asymmetry": 0.34, "Vzz_axis": "towards a neighbouring O", "isotope": "51V", "quadrupole_coupling_size_MHz": 6.45, "highest_NQR_line_MHz": 1.37}, "V2": {"Vzz_1e21_V_per_m2": 9.35, "asymmetry": 0.39, "Vzz_axis": "at 26° to its shortest bond (to O)", "isotope": "51V", "quadrupole_coupling_size_MHz": 11.8, "highest_NQR_line_MHz": 2.48}, "V3": {"Vzz_1e21_V_per_m2": 7.9, "asymmetry": 0.37, "Vzz_axis": "at 27° to its shortest bond (to O)", "isotope": "51V", "quadrupole_coupling_size_MHz": 9.93, "highest_NQR_line_MHz": 2.1}, "V4": {"Vzz_1e21_V_per_m2": 8.96, "asymmetry": 0.33, "Vzz_axis": "towards a neighbouring O", "isotope": "51V", "quadrupole_coupling_size_MHz": 11.3, "highest_NQR_line_MHz": 2.39}, "V5": {"Vzz_1e21_V_per_m2": 8.22, "asymmetry": 0.09, "Vzz_axis": "at 84° to its shortest bond (to O)", "isotope": "51V", "quadrupole_coupling_size_MHz": 10.3, "highest_NQR_line_MHz": 2.21}, "V6": {"Vzz_1e21_V_per_m2": 5.77, "asymmetry": 0.08, "Vzz_axis": "towards a neighbouring O", "isotope": "51V", "quadrupole_coupling_size_MHz": 7.26, "highest_NQR_line_MHz": 1.55}, "V7": {"Vzz_1e21_V_per_m2": 2.37, "asymmetry": 0.18, "Vzz_axis": "at 18° to its shortest bond (to O)", "isotope": "51V", "quadrupole_coupling_size_MHz": 2.98, "highest_NQR_line_MHz": 0.636}, "V8": {"Vzz_1e21_V_per_m2": 2.44, "asymmetry": 0.44, "Vzz_axis": "towards a neighbouring O", "isotope": "51V", "quadrupole_coupling_size_MHz": 3.06, "highest_NQR_line_MHz": 0.643}, "P1": {"Vzz_1e21_V_per_m2": -1.48, "asymmetry": 0.72}, "P2": {"Vzz_1e21_V_per_m2": -1.78, "asymmetry": 0.54}, "P3": {"Vzz_1e21_V_per_m2": -2.69, "asymmetry": 0.43}, "P4": {"Vzz_1e21_V_per_m2": -1.87, "asymmetry": 0.82}, "P5": {"Vzz_1e21_V_per_m2": 2.31, "asymmetry": 0.58}, "P6": {"Vzz_1e21_V_per_m2": 1.44, "asymmetry": 0.79}, "P7": {"Vzz_1e21_V_per_m2": -3.06, "asymmetry": 0.36}, "P8": {"Vzz_1e21_V_per_m2": -1.86, "asymmetry": 0.79}, "P9": {"Vzz_1e21_V_per_m2": -1.73, "asymmetry": 0.3}, "P10": {"Vzz_1e21_V_per_m2": -2.55, "asymmetry": 0.99}, "P11": {"Vzz_1e21_V_per_m2": -1.75, "asymmetry": 0.91}, "P12": {"Vzz_1e21_V_per_m2": 2.72, "asymmetry": 0.99}, "O1": {"Vzz_1e21_V_per_m2": 10.2, "asymmetry": 0.23, "isotope": "17O", "quadrupole_coupling_size_MHz": 6.31, "highest_NQR_line_MHz": 1.87}, "O2": {"Vzz_1e21_V_per_m2": 9.75, "asymmetry": 0.18, "isotope": "17O", "quadrupole_coupling_size_MHz": 6.03, "highest_NQR_line_MHz": 1.8}, "O3": {"Vzz_1e21_V_per_m2": 9.65, "asymmetry": 0.14, "isotope": "17O", "quadrupole_coupling_size_MHz": 5.98, "highest_NQR_line_MHz": 1.79}, "O4": {"Vzz_1e21_V_per_m2": 10.3, "asymmetry": 0.04, "isotope": "17O", "quadrupole_coupling_size_MHz": 6.38, "highest_NQR_line_MHz": 1.91}, "O5": {"Vzz_1e21_V_per_m2": 9.73, "asymmetry": 0.46, "isotope": "17O", "quadrupole_coupling_size_MHz": 6.02, "highest_NQR_line_MHz": 1.74}, "O6": {"Vzz_1e21_V_per_m2": 9.2, "asymmetry": 0.11, "isotope": "17O", "quadrupole_coupling_size_MHz": 5.7, "highest_NQR_line_MHz": 1.71}, "O7": {"Vzz_1e21_V_per_m2": 9.29, "asymmetry": 0.03, "isotope": "17O", "quadrupole_coupling_size_MHz": 5.75, "highest_NQR_line_MHz": 1.72}, "O8": {"Vzz_1e21_V_per_m2": 9.94, "asymmetry": 0.15, "isotope": "17O", "quadrupole_coupling_size_MHz": 6.15, "highest_NQR_line_MHz": 1.84}, "O9": {"Vzz_1e21_V_per_m2": 9.41, "asymmetry": 0.07, "isotope": "17O", "quadrupole_coupling_size_MHz": 5.83, "highest_NQR_line_MHz": 1.75}, "O10": {"Vzz_1e21_V_per_m2": 9.88, "asymmetry": 0.13, "isotope": "17O", "quadrupole_coupling_size_MHz": 6.12, "highest_NQR_line_MHz": 1.83}, "O11": {"Vzz_1e21_V_per_m2": 9.92, "asymmetry": 0.41, "isotope": "17O", "quadrupole_coupling_size_MHz": 6.14, "highest_NQR_line_MHz": 1.79}, "O12": {"Vzz_1e21_V_per_m2": 9.68, "asymmetry": 0.06, "isotope": "17O", "quadrupole_coupling_size_MHz": 5.99, "highest_NQR_line_MHz": 1.8}, "O13": {"Vzz_1e21_V_per_m2": 9.87, "asymmetry": 0.05, "isotope": "17O", "quadrupole_coupling_size_MHz": 6.11, "highest_NQR_line_MHz": 1.83}, "O14": {"Vzz_1e21_V_per_m2": 10.4, "asymmetry": 0.31, "isotope": "17O", "quadrupole_coupling_size_MHz": 6.43, "highest_NQR_line_MHz": 1.89}, "O15": {"Vzz_1e21_V_per_m2": 9.83, "asymmetry": 0.15, "isotope": "17O", "quadrupole_coupling_size_MHz": 6.09, "highest_NQR_line_MHz": 1.82}, "O16": {"Vzz_1e21_V_per_m2": 10.3, "asymmetry": 0.19, "isotope": "17O", "quadrupole_coupling_size_MHz": 6.38, "highest_NQR_line_MHz": 1.9}, "O17": {"Vzz_1e21_V_per_m2": 9.73, "asymmetry": 0.24, "isotope": "17O", "quadrupole_coupling_size_MHz": 6.03, "highest_NQR_line_MHz": 1.79}, "O18": {"Vzz_1e21_V_per_m2": 9.62, "asymmetry": 0.34, "isotope": "17O", "quadrupole_coupling_size_MHz": 5.95, "highest_NQR_line_MHz": 1.75}, "O19": {"Vzz_1e21_V_per_m2": 8.99, "asymmetry": 0.2, "isotope": "17O", "quadrupole_coupling_size_MHz": 5.56, "highest_NQR_line_MHz": 1.66}, "O20": {"Vzz_1e21_V_per_m2": 9.89, "asymmetry": 0.17, "isotope": "17O", "quadrupole_coupling_size_MHz": 6.12, "highest_NQR_line_MHz": 1.83}, "O21": {"Vzz_1e21_V_per_m2": 9.81, "asymmetry": 0.26, "isotope": "17O", "quadrupole_coupling_size_MHz": 6.08, "highest_NQR_line_MHz": 1.8}, "O22": {"Vzz_1e21_V_per_m2": 9.93, "asymmetry": 0.1, "isotope": "17O", "quadrupole_coupling_size_MHz": 6.15, "highest_NQR_line_MHz": 1.84}, "O23": {"Vzz_1e21_V_per_m2": 9.39, "asymmetry": 0.09, "isotope": "17O", "quadrupole_coupling_size_MHz": 5.81, "highest_NQR_line_MHz": 1.74}, "O24": {"Vzz_1e21_V_per_m2": 9.62, "asymmetry": 0.23, "isotope": "17O", "quadrupole_coupling_size_MHz": 5.96, "highest_NQR_line_MHz": 1.77}, "O25": {"Vzz_1e21_V_per_m2": 10.0, "asymmetry": 0.28, "isotope": "17O", "quadrupole_coupling_size_MHz": 6.2, "highest_NQR_line_MHz": 1.83}, "O26": {"Vzz_1e21_V_per_m2": 9.81, "asymmetry": 0.16, "isotope": "17O", "quadrupole_coupling_size_MHz": 6.07, "highest_NQR_line_MHz": 1.81}, "O27": {"Vzz_1e21_V_per_m2": 10.4, "asymmetry": 0.07, "isotope": "17O", "quadrupole_coupling_size_MHz": 6.43, "highest_NQR_line_MHz": 1.93}, "O28": {"Vzz_1e21_V_per_m2": 9.5, "asymmetry": 0.08, "isotope": "17O", "quadrupole_coupling_size_MHz": 5.88, "highest_NQR_line_MHz": 1.76}, "O29": {"Vzz_1e21_V_per_m2": 10.1, "asymmetry": 0.17, "isotope": "17O", "quadrupole_coupling_size_MHz": 6.26, "highest_NQR_line_MHz": 1.87}, "O30": {"Vzz_1e21_V_per_m2": 9.63, "asymmetry": 0.02, "isotope": "17O", "quadrupole_coupling_size_MHz": 5.96, "highest_NQR_line_MHz": 1.79}, "O31": {"Vzz_1e21_V_per_m2": 9.88, "asymmetry": 0.16, "isotope": "17O", "quadrupole_coupling_size_MHz": 6.12, "highest_NQR_line_MHz": 1.83}, "O32": {"Vzz_1e21_V_per_m2": 9.63, "asymmetry": 0.04, "isotope": "17O", "quadrupole_coupling_size_MHz": 5.96, "highest_NQR_line_MHz": 1.79}, "O33": {"Vzz_1e21_V_per_m2": 9.19, "asymmetry": 0.07, "isotope": "17O", "quadrupole_coupling_size_MHz": 5.69, "highest_NQR_line_MHz": 1.71}, "O34": {"Vzz_1e21_V_per_m2": 9.9, "asymmetry": 0.11, "isotope": "17O", "quadrupole_coupling_size_MHz": 6.13, "highest_NQR_line_MHz": 1.83}, "O35": {"Vzz_1e21_V_per_m2": 9.97, "asymmetry": 0.21, "isotope": "17O", "quadrupole_coupling_size_MHz": 6.17, "highest_NQR_line_MHz": 1.83}, "O36": {"Vzz_1e21_V_per_m2": 9.5, "asymmetry": 0.23, "isotope": "17O", "quadrupole_coupling_size_MHz": 5.88, "highest_NQR_line_MHz": 1.75}, "O37": {"Vzz_1e21_V_per_m2": 9.38, "asymmetry": 0.14, "isotope": "17O", "quadrupole_coupling_size_MHz": 5.81, "highest_NQR_line_MHz": 1.74}, "O38": {"Vzz_1e21_V_per_m2": 10.7, "asymmetry": 0.03, "isotope": "17O", "quadrupole_coupling_size_MHz": 6.63, "highest_NQR_line_MHz": 1.99}, "O39": {"Vzz_1e21_V_per_m2": 9.34, "asymmetry": 0.55, "isotope": "17O", "quadrupole_coupling_size_MHz": 5.78, "highest_NQR_line_MHz": 1.65}, "O40": {"Vzz_1e21_V_per_m2": 9.54, "asymmetry": 0.56, "isotope": "17O", "quadrupole_coupling_size_MHz": 5.91, "highest_NQR_line_MHz": 1.68}, "O41": {"Vzz_1e21_V_per_m2": 9.89, "asymmetry": 0.16, "isotope": "17O", "quadrupole_coupling_size_MHz": 6.12, "highest_NQR_line_MHz": 1.83}, "O42": {"Vzz_1e21_V_per_m2": 9.72, "asymmetry": 0.26, "isotope": "17O", "quadrupole_coupling_size_MHz": 6.02, "highest_NQR_line_MHz": 1.78}, "O43": {"Vzz_1e21_V_per_m2": 9.87, "asymmetry": 0.36, "isotope": "17O", "quadrupole_coupling_size_MHz": 6.11, "highest_NQR_line_MHz": 1.79}, "O44": {"Vzz_1e21_V_per_m2": 9.88, "asymmetry": 0.36, "isotope": "17O", "quadrupole_coupling_size_MHz": 6.12, "highest_NQR_line_MHz": 1.79}, "O45": {"Vzz_1e21_V_per_m2": 9.89, "asymmetry": 0.06, "isotope": "17O", "quadrupole_coupling_size_MHz": 6.12, "highest_NQR_line_MHz": 1.84}, "O46": {"Vzz_1e21_V_per_m2": 9.17, "asymmetry": 0.66, "isotope": "17O", "quadrupole_coupling_size_MHz": 5.68, "highest_NQR_line_MHz": 1.59}, "O47": {"Vzz_1e21_V_per_m2": 9.77, "asymmetry": 0.21, "isotope": "17O", "quadrupole_coupling_size_MHz": 6.05, "highest_NQR_line_MHz": 1.8}, "O48": {"Vzz_1e21_V_per_m2": 10.0, "asymmetry": 0.34, "isotope": "17O", "quadrupole_coupling_size_MHz": 6.21, "highest_NQR_line_MHz": 1.82}}}, "structure": {"cell": {"a": 8.367, "b": 8.48, "c": 11.688, "alpha": 90.44, "beta": 89.94, "gamma": 90.15}, "sites": [["Mg", "1a", -0.0244, -0.0057, -0.023], ["V", "1a", 0.158, 0.7507, 0.6348], ["V", "1a", 0.165, 0.6823, 0.1356], ["V", "1a", 0.1662, 0.2513, 0.3712], ["V", "1a", 0.1719, 0.2071, 0.8635], ["V", "1a", 0.6545, 0.1916, 0.1411], ["V", "1a", 0.6579, 0.6866, 0.8749], ["V", "1a", 0.6571, 0.75, 0.3792], ["V", "1a", 0.6652, 0.2472, 0.6358], ["P", "1a", 0.0156, 0.6036, 0.398], ["P", "1a", 0.0217, 0.3282, 0.114], ["P", "1a", 0.2963, 0.8286, 0.8978], ["P", "1a", 0.3099, 0.1016, 0.6046], ["P", "1a", 0.3817, 0.9683, 0.2474], ["P", "1a", 0.4428, 0.4712, 0.2635], ["P", "1a", 0.5211, 0.6047, 0.6144], ["P", "1a", 0.5257, 0.333, 0.9008], ["P", "1a", 0.7974, 0.8252, 0.1122], ["P", "1a", 0.8017, 0.1046, 0.3969], ["P", "1a", 0.878, 0.9721, 0.7471], ["P", "1a", 0.9389, 0.4717, 0.7608], ["O", "1a", 0.0044, 0.5888, 0.6769], ["O", "1a", 0.0329, 0.4267, 0.4143], ["O", "1a", 0.0593, 0.4949, 0.0778], ["O", "1a", 0.0606, 0.6546, 0.2775], ["O", "1a", 0.0549, 0.2122, 0.0146], ["O", "1a", 0.083, 0.3876, 0.819], ["O", "1a", 0.1163, 0.7009, 0.4839], ["O", "1a", 0.1267, 0.2821, 0.2154], ["O", "1a", 0.2049, 0.1983, 0.5236], ["O", "1a", 0.2126, 0.7752, 0.7866], ["O", "1a", 0.2173, 0.9872, 0.9309], ["O", "1a", 0.2503, 0.7093, 0.991], ["O", "1a", 0.2475, 0.8818, 0.1857], ["O", "1a", 0.2703, 0.151, 0.7269], ["O", "1a", 0.2944, 0.9246, 0.5883], ["O", "1a", 0.3148, 0.0875, 0.3309], ["O", "1a", 0.3425, 0.6005, 0.6295], ["O", "1a", 0.3418, 0.4002, 0.3584], ["O", "1a", 0.3526, 0.2835, 0.9302], ["O", "1a", 0.3485, 0.5873, 0.1915], ["O", "1a", 0.4757, 0.839, 0.8835], ["O", "1a", 0.4848, 0.854, 0.3198], ["O", "1a", 0.4859, 0.1475, 0.5812], ["O", "1a", 0.4891, 0.043, 0.1543], ["O", "1a", 0.5152, 0.3549, 0.1781], ["O", "1a", 0.5272, 0.5128, 0.9136], ["O", "1a", 0.5629, 0.2888, 0.7761], ["O", "1a", 0.5653, 0.7194, 0.516], ["O", "1a", 0.5879, 0.4425, 0.5822], ["O", "1a", 0.5813, 0.5616, 0.3222], ["O", "1a", 0.6117, 0.6682, 0.7198], ["O", "1a", 0.6362, 0.2426, 0.9801], ["O", "1a", 0.6961, 0.725, 0.0288], ["O", "1a", 0.6923, 0.1588, 0.3023], ["O", "1a", 0.7336, 0.053, 0.6921], ["O", "1a", 0.7512, 0.9364, 0.4316], ["O", "1a", 0.7683, 0.2126, 0.5025], ["O", "1a", 0.7615, 0.7862, 0.2337], ["O", "1a", 0.7808, 0.0025, 0.0834], ["O", "1a", 0.8217, 0.8585, 0.8415], ["O", "1a", 0.8467, 0.3444, 0.693], ["O", "1a", 0.8394, 0.6441, 0.4215], ["O", "1a", 0.8347, 0.5395, 0.8555], ["O", "1a", 0.8439, 0.3104, 0.145], ["O", "1a", 0.9717, 0.0949, 0.8192], ["O", "1a", 0.975, 0.802, 0.0797], ["O", "1a", 0.978, 0.1099, 0.3685], ["O", "1a", 0.9818, 0.9002, 0.6539]], "relaxed_in": "r²SCAN+U (U = 1 eV on V)", "starting_structure": "a calculated one from the Materials Project"}, "ground_state": {"method": "r²SCAN+U", "program": "dft", "energy_above_hull_meV_per_atom": 25, "magnetic_order": "ferromagnetic", "kind_of_order_is_decided_in_this_method": false}, "notes_on_the_results": {"notes": ["By Löwdin's projections, V2's d orbitals hold 3.04 electrons, and dxy + dx²−y² − (dxz + dyz)/2 − dz² is +0.61, with z along the axis of Vzz; V4's d orbitals hold 3.08 electrons, and dxy + dx²−y² − (dxz + dyz)/2 − dz² is +0.56, with z along the axis of Vzz; V5's d orbitals hold 3.03 electrons, and dxy + dx²−y² − (dxz + dyz)/2 − dz² is +0.60, with z along the axis of Vzz. These counts move charge from anions to cations, so they compare only between sites with like neighbours, and to about 0.03 electron. A positive imbalance makes Vzz more positive, but uneven p orbitals, which aren't counted, often outweigh it.", "Where the asymmetry is near 1, Vzz's sign and axis say little.", "The remaining notes are on the crystal's structure and ground state.", "The magnetic order is undecided, since the lowest states are too close to rank with confidence.", "The gap depends on the order: in r²SCAN+U and on the same k-points, another state, with opposed spins and no net moment, has a gap that is 0.06 eV wider.", "The electrons with a U may settle in several states, and this is the lowest that a search found in this cell."]}, "run_times": {"this_property": ["r²SCAN+U single point with electric field gradients (69 atoms, 64 k-points, spin-polarised): 10 min on 16 vCPUs (AMD EPYC).", "r²SCAN+U single point (69 atoms, 64 k-points, spin-polarised): 16 min on 16 vCPUs (AMD EPYC).", "Together these used 7.1 vCPU-hours."]}}